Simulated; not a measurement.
{"formula": "AuF5", "space_group": "C2/c", "property": "Mössbauer parameters", "of": {"nucleus": "197Au"}, "method": {"name": "r²SCAN+rVV10", "program": "dft", "known_error": "Those of linear gold(I) were 11 to 38% too small, and those of square-planar gold(III) up to 1.9 mm/s off, most of all where the measured one is near zero. These runs use the DFT code's usual PAW data, as the ground state did."}, "notes": ["The hyperfine field rests on the calculated magnetic order, leaves out its orbital and dipolar parts, which can be as large, and isn't given as a value. It has hardly been tested at this nucleus, and may be several times off.", "Spin–orbit coupling is left out, which can move the gradients at and beside Au. In our tests it moved some heavy elements' by next to nothing, and Bi's in Bi₂Se₃ by over half.", "The gradients are those of the magnetic state, whose order, uneven filling of the orbitals or slight distortion can give a site a gradient or an asymmetry that the structure's symmetry forbids.", "The remaining notes are on the crystal's structure and ground state.", "Without a U, r²SCAN+rVV10 can turn an insulating oxide or halide with moments into a metal.", "r²SCAN+rVV10 can give a metal moments that are too large, or that the real one lacks, and can choose the wrong order."], "caution": "The crystal's structure or ground state is in some doubt; see the notes after the results.", "structure": {"cell": {"a": 7.386, "b": 6.37, "c": 7.999, "beta": 119.98}, "sites": [["Au", "4a", 0, 0, 0], ["F", "4e", 0, 0.0533, 0.25], ["F", "8f", 0.0613, 0.2855, -0.0153], ["F", "8f", 0.2117, 0.4342, 0.3592]], "relaxed_in": "r²SCAN+rVV10", "starting_structure": "a calculated one from the Alexandria database"}, "values": {"sites": {"Au": {"isomer_shift_mm_per_s": null, "quadrupole_splitting_mm_per_s": 1.34, "Vzz_1e21_V_per_m2": 12.6, "asymmetry": 0.18, "Vzz_axis": "towards a neighbouring F", "contact_hyperfine_field_T": null}}}, "ground_state": {"method": "r²SCAN+rVV10", "program": "dft", "energy_above_hull_meV_per_atom": 85, "magnetic_order": "ferromagnetic", "kind_of_order_is_decided_in_this_method": false}, "notes_on_the_results": {"notes": ["The parameters are for atoms at rest. Velocities are for the γ ray of 77.3 keV. The splitting has the sign of eQVzz, for the ground level's tabulated quadrupole moment Q of +547 mb (Stone, IAEA, INDC(NDS)-0833, 2021).", "At Au the isomer shift comes out as +0.17 mm/s.", "At Au, a coarser mesh of k-points changes the quadrupole splitting by 0.22 mm/s.", "At Au the calculation gives a contact hyperfine field of −11.4 T, counted as positive along the crystal's net spin moment.", "By Löwdin's projections in the DFT code, Au's d orbitals hold 8.29 electrons, and dxy + dx²−y² − (dxz + dyz)/2 − dz² is −0.20, with z along the axis of Vzz. These counts move charge from anions to cations, so they compare only between sites with like neighbours, and to about 0.03 electron. A positive imbalance makes Vzz more positive, but uneven p orbitals, which aren't counted, often outweigh it.", "The isomer shift is against a source in Pt, from the density at the nucleus by a straight line that is fitted to the measured shifts of 12 sites. It misses those by nearly a fifth of their range, so the shift isn't given as a value.", "The remaining notes are on the crystal's structure and ground state.", "The crystal lies 85 meV per atom above another structure of this formula, one built by analogy with a form of PtF₅, in space group P2_1/c.", "Another structure of this formula, a measured one (COD 1510145) in space group Pnma, lies 74 meV per atom below the crystal.", "The magnetic order is undecided, since the lowest states are too close to rank with confidence.", "Spin–orbit coupling takes the ground state's density of states at the Fermi level from 0.47 to 0.59 per eV per atom."]}, "run_times": {"this_property": ["r²SCAN+rVV10 single point with electric field gradients (12 atoms, 1,296 k-points, spin-polarised): 33 s on 16 vCPUs (Intel Xeon).", "r²SCAN+rVV10 single point with electric field gradients on a coarser k-mesh as a check (12 atoms, 600 k-points, spin-polarised): 51 s on 16 vCPUs (Intel Xeon).", "r²SCAN+rVV10 single point (12 atoms, 600 k-points, spin-polarised): 33 s on 16 vCPUs (AMD EPYC).", "Together these used 31 vCPU-minutes."]}}